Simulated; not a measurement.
{"formula": "TiMo2AlC2", "space_group": "P6_3/mmc", "property": "optical response and colour of a metal", "method": {"name": "r²SCAN", "program": "dft", "known_error": "In our tests on 21 metals, its reflectance near 633 nm missed the measured one by 4 percentage points in the median, but by 19 to 28 in copper, TiN and AuAl₂, and in an earlier test by 38 in VN."}, "notes": ["The spectrum is that of independent particles, without local fields or spin–orbit coupling. The free electrons' damping isn't calculated, but taken as 0.1 eV. The transitions between bands are smeared by 0.1 eV, and their lifetimes, which would smooth peaks and dips, are left out.", "A reflectance is a flat surface's at normal incidence, and the colour is that of its mirror reflection in daylight. They and ε are means over polarisations. The film is free-standing and has that mean ε, and the sunlight is AM1.5G. The sphere is far smaller than the wavelength, and a value for a range is a mean over photon energy. The dip is the lowest clear local minimum from 390 to 750 nm, and its place is only rough.", "The lowest plasmon is taken as the first energy at which ε₁ rises through zero with an ε₂ under 2, or under 5 if that zero is sharp. The strongest peak of energy loss can lie far higher. Over 8 eV ε₁ often grazes zero, so the plasmon can be many eV wide, and another zero could have counted. Its energy hasn't been tested against measurement."], "structure": {"cell": {"a": 2.988, "c": 18.741}, "sites": [["Ti", "2a", 0, 0, 0], ["Mo", "4f", "1/3", "2/3", 0.1336], ["Al", "2b", 0, 0, 0.25], ["C", "4f", "1/3", "2/3", 0.5684]], "relaxed_in": "r²SCAN", "starting_structure": "a calculated one from the Open Quantum Materials Database"}, "values": {"unscreened_plasma_energy_of_free_electrons_eV": 3.36, "least_unscreened_plasma_energy_over_polarisations_eV": 2.42, "polarisation_of_plasmon_and_onset": "across c", "lowest_plasmon_eV": 23.73, "interband_onset_eV": null, "reflectance_percent": {"450 nm": 47, "550 nm": 44, "633 nm": 48, "650 nm": 48}, "permittivity_at_633_nm": {"ε1": 7.5, "ε2": 17}, "dip_in_reflectance": {"wavelength_nm": 520, "reflectance_percent": 43}, "interband_ε2": {"0.5 eV": 56, "0.75 eV": 27, "1 eV": 26, "1.25 eV": 32, "1.5 eV": 21, "2 eV": 17, "3 eV": 17, "5 eV": 12}, "colour_CIELAB": {"L*": 73, "a*": 4, "b*": -1, "C*": 4}, "sunlight_absorbed_by_an_opaque_piece_percent": 48, "daylight_through_a_10_nm_film_percent": 28, "width_of_hyperbolic_range_eV": 0.0, "absorption_of_a_small_sphere_in_water_um2_per_um3": {"400 to 700 nm": 11, "700 to 1350 nm": 5.2}, "mean_interband_ε2_from_800_to_2500_nm": 29}, "ground_state": {"method": "r²SCAN", "program": "dft", "energy_above_hull_meV_per_atom": 5, "magnetic_order": "none"}, "notes_on_the_results": {"notes": ["The free electrons' plasma energy is 3.36 eV (3.7 across c and 2.4 along c). The plasmon is given for light polarised across c, where the crystal conducts best. That polarisation's ε₁ first rises through zero at 0.81 eV, but with an ε₂ of 21 that is too damped to count as a plasmon. The lowest zero that is sharp, or has little loss, is the plasmon at 23.73 eV.", "Up to 8 eV, the mean ε₂ of the transitions between bands has a local peak of 19 at 4.4 eV. For light polarised across c, the ε₂ of the transitions between bands is already over 1 at 0.3 eV, the lowest energy that is looked at, so no onset is given. A clear window, in which it stays under 1 just above the plasmon, is looked for only where the plasmon lies under 5 eV.", "At 633 nm, depending on the polarisation, it reflects 48% across c and 46% along c, a contrast of 3 points by the unrounded values.", "The absorption of a small sphere of it in water has no strong, clear peak between 0.5 and 5 eV, but rises to 46 μm² per μm³ by 5 eV. The sphere's plasmon needs ε₁ near −3.5 and a small ε₂.", "From 0.37 eV to 0.81 eV, ε₁ is negative for one polarisation and positive for another, and that is the widest of several such stretches. But to count as hyperbolic it has to be larger in size than ε₂ in both, and no such range is 0.05 eV wide. Within that stretch it comes nearest at 0.64 eV, where ε is −33 + 31i across c and 17 + 42i along c."]}, "run_times": {"this_property": ["r²SCAN single point with independent-particle optics (12 atoms, 675 k-points, 77 empty bands): 14 min on 4 vCPUs (AMD EPYC)."]}}